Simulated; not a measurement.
{"formula": "PuSi2", "space_group": "P6/mmm", "property": "magnetic ground state among collinear orders", "method": {"name": "r²SCAN", "program": "dft", "known_error": "On compounds of Ce, Yb and the actinides in our tests, it told rightly whether a magnet has a net moment or is an antiferromagnet in 29 of 41, and gave moments to 30 of 43 that have no magnetic order."}, "notes": ["The moments are spins alone, and a site's is that within a sphere whose radius is about 0.4 of its atom's shortest bond.", "The values with spin–orbit coupling rest on a further run, with no atom moved and the spins started along c. All the others leave it out.", "A partly filled 5f shell has several states in r²SCAN, and a calculation can end in one that is up to 0.1 eV per atom above the lowest, with another gap and another ranking of the magnetic orders. In our tests, r²SCAN's volumes for metals with moments on plutonium ran from 6% too small to 10% too large.", "The moments on plutonium are the spins alone, without the orbital moment, which opposes the spin and is usually as large or larger. The real moments on plutonium, and their order, may be quite different, and in many such metals they vanish. With five 5f electrons plutonium's real moment is about 1 μB at most, and with six it is zero, so a larger spin here doesn't mean a larger real moment.", "DFT can miss strong correlation in the 5f bands of plutonium, so the real states at the Fermi level may be quite different.", "r²SCAN can give a metal moments that are too large, or that the real one lacks, and can choose the wrong order."], "caution": "Some of these results are doubtful; see the notes after them.", "structure": {"cell": {"a": 4.022, "c": 4.021}, "sites": [["Pu", "1a", 0, 0, 0], ["Si", "2d", "1/3", "2/3", 0.5]], "relaxed_in": "r²SCAN", "starting_structure": "a calculated one from the Materials Project"}, "values": {"magnetic_order": "antiferromagnetic", "kind_of_order_is_decided_in_this_method": false, "net_moment_μB_per_formula_unit": 0.0, "site_moments_μB": {"Pu": [4.96, -4.96]}, "with_spin_orbit": {"sizes_of_spin_moments_μB": {"Pu": 4.7}}, "without_it_on_the_same_k_points": {"sizes_of_spin_moments_μB": {"Pu": 4.96}}, "list_of_orders_from_another_structure_or_filling": [{"order": "the ground state's order (spins opposed in none of the Pu–Pu pairs at 4.02 Å, 2/3 at 4.04 Å and 2/3 at 7.00 Å)", "energy_meV_per_magnetic_atom": -235}, {"order": "spins opposed in none of the Pu–Pu pairs at 4.02 Å, 2/3 at 4.04 Å and 1/3 at 7.00 Å", "energy_meV_per_magnetic_atom": -215}, {"order": "spins opposed in all of the Pu–Pu pairs at 4.02 Å, 2/3 at 4.04 Å and 1/3 at 7.00 Å", "energy_meV_per_magnetic_atom": -176}, {"order": "spins opposed in all of the Pu–Pu pairs at 4.02 Å, 2/3 at 4.04 Å and 2/3 at 7.00 Å", "energy_meV_per_magnetic_atom": -156}, {"order": "parallel spins", "energy_meV_per_magnetic_atom": 0}]}, "ground_state": {"method": "r²SCAN", "program": "dft", "energy_above_hull_meV_per_atom": 0}, "notes_on_the_results": {"notes": ["By their coarse meshes of k-points, the list's energies can be several meV off.", "The runs in the list of orders had another structure, spin state or filling of the orbitals than the ground state, so their energies don't measure the coupling of its spins.", "Spins are opposed in half of the Pu–Pu pairs at 4.02 Å and in 2/3 at 5.69 Å. The spins form alternating (100) layers, 3.5 Å apart.", "This is the lowest state found from six collinear starts. The list's distances and energies, per Pu, are from rougher runs with fewer k-points, on the structure relaxed from parallel spins. With the two compared states relaxed and with the full k-points, this state lies 240 meV per Pu below parallel spins. The list leaves out further states, from −84 up.", "In its magnetic order, a distortion strains the crystal by up to 0.3%, which is averaged out in the structure that is given.", "Spin–orbit coupling takes the ground state's density of states at the Fermi level from 0.42 to 0.52 per eV per atom.", "Its orders lie further apart than couplings of spins could put them, mostly by their fillings of the 5f orbitals, so the order is in doubt."]}}